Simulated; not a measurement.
{"formula": "AgPdO3", "space_group": "Cmmm", "property": "relaxed structure and formation energy", "method": {"name": "r²SCAN", "program": "dft", "known_error": "On oxides and halides in our tests, it missed measured formation enthalpies by 0.07 eV per atom and volumes by 1% on average. Its competing phases and elements may have used any of our builds. Put on one zero, their energies agreed within 0.13 meV per atom in nine of ten, but about one magnetic run in fifty ended in another state."}, "notes": ["A learned potential took the relaxation's first steps, and DFT finished it. No distortion of lower symmetry was looked for, except any that an order of spins or orbitals brings, so the crystal may be unstable against one.", "The hull is built from a list of measured and predicted phases of these elements, in the same method. Most of those were relaxed by a learned potential and then loosely by DFT, which in a few left the potential's cell as it was.", "In our tests the cohesive energies of 22 transition metals missed by 0.4 eV per atom on average, and a compound carries its elements' errors in proportion.", "The states at the Fermi level are averaged over about 0.1 eV.", "A label such as Ag1 counts that element's sites, in the structure's order.", "The formation energy is relative to fcc Ag, fcc Pd (ferromagnetic in r²SCAN, unlike the real metal; the moments lower that metal by about 10 meV per Pd atom) and O₂ molecules.", "Our list of phases has no other structure of this formula, so none was compared.", "Without a U, r²SCAN can turn an insulating oxide or halide with moments into a metal.", "r²SCAN can give a metal moments that are too large, or that the real one lacks, and can choose the wrong order."], "caution": "Some of these results are doubtful; see the notes after them.", "values": {"formation_energy_eV_per_atom": -0.358, "energy_above_hull_meV_per_atom": 12, "cohesive_energy_eV_per_atom": 3.46, "band_gap_eV": 0.0, "states_at_fermi_level_per_eV_per_atom": 0.41, "unenhanced_sommerfeld_coefficient_mJ_per_K2_per_mol_of_atoms": 0.97, "density_g_per_cm3": 7.4, "volume_Å3_per_atom": 11.77, "magnetic_order": "ferromagnetic", "kind_of_order_is_decided_in_this_method": false, "net_moment_μB_per_formula_unit": 0.32, "dimensions_of_bonding": 3, "is_polar": false, "nearest_neighbours_Å": {"Pd–O": 2.01, "Ag–O": 2.03}, "neighbours": {"Ag1": "8 O (4 at 2.32 and 4 at 2.55 Å) and 2 Ag at 3.10 Å", "Ag2": "4 O at 2.03 Å and 2 Ag at 3.10 Å [AgO₄ square, angles 85 to 95°]", "Pd": "6 O (4 at 2.01 and 2 at 2.02 Å) [PdO₆ octahedron, angles 79 to 101°]", "O1": "2 Pd at 2.02 Å (128° apart) and 2 Ag at 2.32 Å", "O2": "2 Pd at 2.01 Å and 2 Ag at 2.03 and 2.55 Å"}, "shortest_distances_of_other_pairs_Å": {"Pd–Pd": 3.1, "Ag–Pd": 3.54}, "lowest_mixture_of_other_formulas": [{"formula": "AgPd3O6", "space_group": "Cmmm", "share_of_atoms": 0.667, "formation_energy_eV_per_atom": -0.489, "structure_is_from": "OQMD"}, {"formula": "AgO", "space_group": "P2_1/c", "share_of_atoms": 0.267, "formation_energy_eV_per_atom": -0.156, "structure_is_from": "the Materials Project"}, {"formula": "O2", "space_group": "C2/m", "share_of_atoms": 0.067, "formation_energy_eV_per_atom": -0.028, "structure_is_from": "the Materials Project"}], "energy_above_that_mixture_meV_per_atom": 12}, "structure": {"cell": {"a": 7.269, "b": 10.447, "c": 3.099}, "sites": [["Ag", "2a", 0, 0, 0], ["Ag", "2b", 0.5, 0, 0], ["Pd", "4f", 0.25, 0.25, 0.5], ["O", "4j", 0, 0.165, 0.5], ["O", "8p", 0.2051, 0.3682, 0]], "relaxed_in": "r²SCAN", "before_relaxation": {"source": "a guess, made by putting other elements into another crystal's structure, and relaxing or resizing it with learned potentials", "space_group": "Cmmm", "cell": {"a": 7.266, "b": 10.375, "c": 3.117}, "sites": [["Ag", "2a", 0, 0, 0], ["Ag", "2b", 0.5, 0, 0], ["Pd", "4f", 0.25, 0.25, 0.5], ["O", "4j", 0, 0.1637, 0.5], ["O", "8p", 0.2039, 0.369, 0]]}}, "notes_on_the_results": {"notes": ["Through its 8 O, Ag1 shares edges with 4 Ag and 8 Pd. Through its 4 O, Ag2 shares edges with 2 Ag, and corners with 8 Pd. Through its 6 O, Pd shares edges with 4 Ag and 2 Pd, and corners with 4 Ag and 2 Pd (Pd–O–Pd 128°).", "The relaxed crystal is itself among the listed phases, one built by analogy with a form of CuPdO₃.", "The magnetic order is undecided, since the lowest states are too close to rank with confidence."]}, "run_times": {"relaxation_and_ground_state": ["The learned potential PET-MAD, first guess at the structure, which DFT may not use (10 atoms): 9 s on 4 vCPUs (Intel Xeon).", "r²SCAN single point, 8 runs (10 atoms): from 8 s (256 k-points, light settings) to 30 s (384 k-points, spin-polarised, light settings) on 4 vCPUs (AMD EPYC), summing to 2.2 min.", "r²SCAN single point, 8 runs (spin-polarised): from 8 s (10 atoms, 256 k-points, light settings) to 58 s (40 atoms, 96 k-points, light settings) on 16 vCPUs (AMD EPYC), summing to 2.9 min.", "r²SCAN relaxation, 2 runs (10 atoms, 5 steps): 15 s (300 k-points, spin-polarised) and 17 s (768 k-points) on 16 vCPUs (AMD EPYC).", "r²SCAN single point with band energies (10 atoms, 768 k-points, bands at 322 k-points, spin-polarised): 26 s on 16 vCPUs (AMD EPYC).", "Together these used 71 vCPU-minutes."]}}